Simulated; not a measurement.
{"film": "amorphous In–Ga–Zn oxide (In:Ga:Zn = 2:1:2)", "defect": "one added H", "method": "Plane-wave PAW DFT in VASP 6.6.1, with the potentials In_d, Ga_d_GW, Zn, O and H, at 450 eV, in a periodic amorphous cell of about 72 metal atoms, made self-consistent at the one k-point (¼, ¼, ¼). Each run begins with a rough one in PBEsol, which in a charged cell gives a BRMIX warning, as it starts from neutral atoms. Every run is a single point at a structure that r²SCAN relaxed in our DFT code, in a cell that a learned potential had quenched. A defect's structure is a minimum from a search about one site. It needn't be the lowest there, nor its charge the stable one. The cell has one defect for about 100 O, and a uniform background cancels any charge. Its O are matched to the perfect film's by the least movement, which also names any vacant site, and a distance from the defect is from the nearest of that site and its H. r²SCAN and LAK are meta-GGAs, and HSE06 is a screened hybrid. A quadrupole coupling, as NMR sees it, is C_Q = eQV_zz/h, where V_zz is the largest principal value in size of the electric field gradient at the nucleus, with the atoms at rest and no spin. η is that tensor's asymmetry, from 0 to 1, and near 1 the sign of C_Q means little. Q is 2.85783 for ²H, −25.58 for ¹⁷O, 772 for ¹¹⁵In, 107 for ⁷¹Ga and 122 for ⁶⁷Zn, in mb (Pyykkö, Mol. Phys. 116, 1328, 2018), the last good to 8%. The cores are frozen, so their polarisation is left out. The atoms described are any H, any hydroxyl's O, the nearest metal to any H on metal and, where electrons are trapped, the nearby metal or pair of metals whose spheres gain most s electrons in r²SCAN. Beside an H, those must also match the metals that hold the electrons in our DFT code. If that leaves no O or no metal, the most changed one is added, which is that within 4 Å whose 1s level the defect moves most, up or down. In, Ga and Zn count as bonded to O within 2.65, 2.35 and 2.5 Å, and to H within 2.45, 2.2 and 2.25, and H to O within 1.3.", "film's_making": "The film is modelled by 7 cubic, periodic and stoichiometric cells of 161 atoms, with no surface and no hydrogen of their own. A learned potential cooled each from a melt, at 10 K/ps from 1,900 to 700 K, at no pressure. 1 more of this film's cells was dropped for beginning to crystallise. r²SCAN relaxed the cells to zero pressure, though a cube keeps a shear stress of about 1 GPa, and aged them: it put a vacancy (neutral, and +2) or a proton at each O, or a hydride beside each metal atom, relaxed, undid that and relaxed again, and kept any form that was over 0.04 eV lower with no O–O or metal–metal bond. A wider search can still find lower ones. A sputtered or ALD film isn't made so, and its structure may differ.", "known_errors": "Against PySCF's r²SCAN with all electrons in 11 small molecules, the gradients at In, Ga and Zn were on average 10 to 12% too small with the usual potentials, and 2 to 4% with semicore ones, which free the next s and p shells. With either they were about 4% too small at O, and 3% too large at H. In four cells of amorphous InGaZnO₄, semicore potentials raised In's by 10%, Ga's by 9% and Zn's by 4%. No value here is corrected for that. In five defects' cells with the usual potentials, a cutoff of 600 eV or four k-points moved an element's in r²SCAN by under 1% on average. No larger cell was tried, and no second code has repeated a film.", "lab_check": "Against seven measured couplings of Zn, Ga and O in crystalline oxides and hydroxides, r²SCAN's median miss was 20%, which misses our bar of 15%, LAK's 20% and HSE06's 18%. r²SCAN's were 20 to 26% too small at three Ga, 43% at the one Zn, and up to 17% too large at three O. With semicore potentials, which we tried afterwards, its median miss was 18%. We found none at In or H, or in a film.", "series": "Quadrupole couplings: added H atoms in amorphous In–Ga–Zn oxide (In:Ga:Zn = 2:1:2)", "cell": {"name": "cell 1, site 77", "atoms_with_no_defect": "In28 Ga14 Zn28 O91", "side_Å": 12.74, "film's_density_g/cm³": 6.03}, "charge": "−1", "hydrogen_is": "a hydroxyl", "atoms_within_4_Å_of_the_defect_or_described_below,_by_their_numbers_in_this_cell,_xyz_in_Å": "H 161: 0.00 0.00 0.00; O 139: -0.28 -0.61 -0.72; O 127: 0.47 1.24 1.49; Zn 61: -0.41 -2.55 -0.12; O 153: 1.69 1.05 -1.67; In 3: 1.55 -1.04 -1.92; O 70: -0.35 -2.02 1.75; In 7: 1.41 -0.98 2.13; Zn 60: -1.51 1.81 1.62; In 22: -2.11 0.41 -1.92; Zn 51: -1.96 -1.16 2.31; O 77: 2.74 -1.74 0.75; In 15: 1.02 3.15 0.57; O 86: 1.17 -2.99 -1.19; O 112: -2.52 2.28 -0.99; O 80: -2.92 0.53 1.96; Zn 69: 0.75 2.24 -2.83; O 95: -3.56 -0.68 -0.73; O 88: -1.04 3.55 0.94; Ga 35: 3.32 1.56 -1.07; O 81: 0.29 3.63 -1.45; Zn 44: -1.85 -1.42 -3.65", "about_this_form": ["In r²SCAN this form's highest filled level lies over the conduction edge or within 0.3 eV of it, so in a larger cell the band may take its electrons.", "Its H is bonded as at charge +1, and metals nearby trap the two further electrons. Except in Ga-rich films with no In, such forms nearly always lie over their site's form at +1 in HSE06, even with the Fermi level at the conduction edge."], "nuclei": [{"nucleus": "²H of atom 161", "is": "a hydroxyl's H", "neighbours_(and_how_many_O_each_metal_has)": "nearest O at 0.984 and 2.00 Å; its O has Zn at 2.04 Å (4 O), In at 2.23 Å (5 O), In at 2.41 Å (4 O)", "C_Q_MHz": {"r²SCAN": 0.246, "LAK": 0.245, "HSE06": 0.247}, "η": {"r²SCAN": 0.03, "LAK": 0.03, "HSE06": 0.04}}, {"nucleus": "¹⁷O of atom 139", "is": "a hydroxyl's O", "neighbours_(and_how_many_O_each_metal_has)": "Zn at 2.04 Å (4 O), In at 2.23 Å (5 O), In at 2.41 Å (4 O); H at 0.984 Å", "from_the_defect_Å": 0.98, "in_the_perfect_film": "Zn at 1.96 Å (4 O), Zn at 2.08 Å (4 O), In at 2.14 Å (5 O), In at 2.25 Å (5 O)", "moved_from_there_Å": 1.34, "in_the_perfect_film_in_r²SCAN": {"C_Q_MHz": -2.8, "η": 0.47}, "C_Q_MHz": {"r²SCAN": -5.62, "LAK": -5.92, "HSE06": -5.72}, "η": {"r²SCAN": 0.29, "LAK": 0.26, "HSE06": 0.3}}, {"nucleus": "¹¹⁵In of atom 22", "is": "a metal with a share of the trapped electrons", "neighbours": "O at 2.13, 2.17, 2.24 and 2.41 Å; nearest metal Zn at 2.53 Å", "from_the_defect_Å": 2.88, "in_the_perfect_film": "O at 2.09, 2.14, 2.14, 2.18 and 2.22 Å; nearest metal Zn at 2.86 Å", "moved_from_there_Å": 0.2, "s_electrons_gained_in_r²SCAN": 0.16, "in_the_perfect_film_in_r²SCAN": {"C_Q_MHz": 183, "η": 0.82}, "C_Q_MHz": {"r²SCAN": -301, "LAK": -311, "HSE06": -332}, "η": {"r²SCAN": 0.12, "LAK": 0.12, "HSE06": 0.12}}, {"nucleus": "⁶⁷Zn of atom 44", "is": "a metal with a share of the trapped electrons", "neighbours": "O at 1.94, 2.01 and 2.03 Å; nearest metal In at 2.53 Å", "from_the_defect_Å": 4.33, "in_the_perfect_film": "O at 1.95, 1.96, 1.99 and 1.99 Å; nearest metal Ga at 2.84 Å", "moved_from_there_Å": 0.39, "s_electrons_gained_in_r²SCAN": 0.08, "in_the_perfect_film_in_r²SCAN": {"C_Q_MHz": -10.2, "η": 0.8}, "C_Q_MHz": {"r²SCAN": 15.8, "LAK": 16.3, "HSE06": 16.9}, "η": {"r²SCAN": 0.41, "LAK": 0.48, "HSE06": 0.51}}], "other_atoms_within_4_Å": {"columns": "the atom (and its neighbours), its distance from the defect in Å, C_Q in MHz in the perfect film in r²SCAN, the same here in r²SCAN, LAK and HSE06, and η here in r²SCAN", "rows": ["O 127 (In3Zn) 2.00 -2.91 -2.88 -2.72 -3.06 0.04", "Zn 61 (4 O) 2.59 17.1 31.3 31.9 31.5 0.10", "O 153 (InGaZn) 2.60 4.00 4.75 4.43 4.94 0.58", "In 3 (5 O) 2.68 191 269 265 282 0.33", "O 70 (InZn2) 2.69 4.54 3.58 3.35 3.75 0.71", "In 7 (5 O) 2.74 249 230 229 247 0.79", "Zn 60 (4 O) 2.86 -21.1 -22.7 -23.1 -23.8 0.29", "Zn 51 (4 O) 3.24 28.3 18.5 18.8 19.1 0.72", "O 77 (In3) 3.33 4.26 3.60 3.25 3.88 0.85", "In 15 (5 O) 3.36 352 326 322 344 0.68", "O 86 (In2Zn2) 3.42 -1.60 1.31 1.18 1.39 0.61", "O 112 (InGaZn) 3.54 4.30 4.12 3.90 4.26 0.71", "O 80 (In2Zn2) 3.56 -1.96 1.76 1.67 -1.85 0.98", "Zn 69 (4 O) 3.69 -10.0 -21.7 -21.9 -22.9 0.33", "O 95 (In3) 3.70 5.07 4.82 4.39 5.06 0.31", "O 88 (In2GaZn) 3.82 -1.79 -1.68 -1.55 -1.85 0.23", "Ga 35 (4 O) 3.82 -17.3 -16.4 -16.5 -17.3 0.78", "O 81 (InGaZn2) 3.92 -2.09 -2.22 -2.15 -2.27 0.66"]}, "run_times": ["r²SCAN ground state, with core levels and field gradients, in VASP, 2 runs (161 to 162 atoms): 515 to 555 s each on 16 vCPUs (AMD EPYC, Intel Xeon).", "LAK ground state, with core levels and field gradients, in VASP (162 atoms): 621 s on 16 vCPUs (AMD EPYC).", "HSE06 ground state, with core levels and field gradients, in VASP (162 atoms): 2,169 s on 16 vCPUs (AMD EPYC)."]}